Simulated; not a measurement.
{"formula": "SnGe4O9", "space_group": "C2", "property": "surface energy and band edges", "of": {"face": "(2 0 -1)", "terminations": ["half a plane of O, with O at 0.10 Å and Ge at 0.45 Å beneath it as cut", "half a plane of O, with GeO at 0.88 Å beneath it as cut"]}, "method": {"name": "r²SCAN on a slab", "program": "dft"}, "notes": ["The cut leaves half of one plane on each side, and a face that ends in a whole plane can have very different values.", "The cut breaks 7.6 Ge–O (1.77 to 1.96 Å) and 1.0 Sn–O (2.25 Å) bonds per nm², besides 1.9 Sn–O (2.77 Å) contacts, for the two new faces together.", "The slab's two sides differ, so its energy and stress are their means, and any pair of numbers is in the order of the terminations.", "The slab is bare and stoichiometric. A learned potential (PET-OMat) chose its cut.", "The values leave out spin–orbit coupling.", "The remaining notes are on the crystal's structure and ground state.", "The gap in r²SCAN is typically 20 to 30% too narrow, by our tests."], "caution": "Some of these results are doubtful; see the notes after them.", "values": {"mean_surface_energy_J_per_m2": null, "ionisation_energy_eV": null, "electron_affinity_eV": null}, "structure": {"cell": {"a": 7.385, "b": 11.504, "c": 4.645, "beta": 114.76}, "sites": [["Sn", "2a", 0, 0, 0], ["Ge", "2a", 0, 0.708, 0], ["Ge", "2b", 0, 0.5318, 0.5], ["Ge", "4c", 0.2198, 0.3108, 0.3185], ["O", "2a", 0, 0.2709, 0], ["O", "4c", 0.1059, 0.8385, 0.8445], ["O", "4c", 0.1307, 0.5981, 0.8642], ["O", "4c", 0.1983, 0.4434, 0.4966], ["O", "4c", 0.22, 0.7045, 0.3933]], "relaxed_in": "r²SCAN", "starting_structure": "a calculated one from the Open Quantum Materials Database", "slab": {"atoms": 168, "thickness_A": 20.5, "surface_cell": {"a": 7.34, "b": 14.69, "gamma": 76.9}}}, "ground_state": {"method": "r²SCAN", "program": "dft", "energy_above_hull_meV_per_atom": 73, "magnetic_order": "none"}, "notes_on_the_results": {"notes": ["As cut, the slab has an electric field inside, from a polar cut or from charge that passes between its sides, and it wasn't relaxed. Another termination of this face needn't have one. Such a field tilts a slab's levels, and makes its energy depend on its thickness. So its figures are unreliable, and none is given as a value."], "on_the_method": {"known_error": "None applies, since it gives no value."}}, "run_times": {"this_property": ["The learned potential PET-OMat, first guess at the structure, which DFT may not use (14 atoms): 10 s on 4 vCPUs (AMD EPYC).", "The learned potential PET-OMat, screening and relaxations of candidate slabs, 5 runs (at most 128 atoms): from 1.8 min (1 face) to 9.0 min (12 faces) on 16 vCPUs, summing to 26 min.", "r²SCAN relaxation in a fixed cell, 2 runs (8 k-points, cell with vacuum): 58 s (56 atoms, 8 steps) and 96 s (84 atoms, 9 steps) on 16 vCPUs (Intel Xeon).", "r²SCAN single point, 19 runs: from 10 s (28 atoms, 48 k-points) to 19 min (168 atoms, 32 k-points, cell with vacuum) on 16 vCPUs, summing to 43 min.", "r²SCAN single point, 5 runs: from 18 s (14 atoms, 72 k-points) to 85 s (28 atoms, 45 k-points) on 4 vCPUs (Intel Xeon), summing to 3.3 min.", "r²SCAN single point with band energies (84 atoms, 10 k-points, bands at 18 k-points, cell with vacuum): 2.1 min on 16 vCPUs (Intel Xeon).", "r²SCAN single point with band energies, 2 runs (14 atoms, bands at 1 k-point): 14 s (36 k-points) and 16 s (45 k-points) on 4 vCPUs (Intel Xeon).", "HSE06 single point with band energies (14 atoms, 36 k-points, bands at 4 k-points): 20 s on 16 vCPUs (AMD EPYC).", "HSE06 single point (56 atoms, 6 k-points, cell with vacuum): 2.3 min on 16 vCPUs (Intel Xeon).", "Together these used 21 vCPU-hours.", "These runs were for 6 cuts of its faces together."]}}